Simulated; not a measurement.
{"formula": "BaSi4O9", "space_group": "P321", "property": "surface energy and band edges", "of": {"face": "(1 1 -2 1)", "terminations": ["half a plane of O, with 3 O at 0.37 Å beneath it as cut", "half a plane of O, with SiO at 0.36 Å beneath it as cut"]}, "method": {"name": "r²SCAN on a slab", "program": "dft"}, "notes": ["The cut leaves half of one plane on each side, and a face that ends in a whole plane can have very different values.", "The cut breaks 6.4 Ba–O (2.74 to 3.14 Å) and 6.4 Si–O (1.61 to 1.80 Å) bonds per nm², for the two new faces together.", "The slab's two sides differ, so its energy and stress are their means, and any pair of numbers is in the order of the terminations.", "The slab is bare and stoichiometric. A learned potential (PET-OMat) chose its cut.", "The remaining notes are on the crystal's structure and ground state.", "The measured crystal that matches it was made under high pressure, and may be only metastable at normal pressure.", "A real form can lie above another if it is made at high pressure or temperature. DFT can also misrank two forms, as r²SCAN puts rutile above anatase, and hcp Co above bcc.", "The gap in r²SCAN is typically 20 to 30% too narrow, by our tests."], "caution": "Some of these results are doubtful; see the notes after them.", "values": {"mean_surface_energy_J_per_m2": null, "ionisation_energy_eV": null, "electron_affinity_eV": null}, "structure": {"cell": {"a": 11.266, "c": 4.487}, "sites": [["Ba", "3e", 0.3343, 0, 0], ["Si", "1a", 0, 0, 0], ["Si", "2d", "1/3", "2/3", 0.9032], ["Si", "3f", 0.8188, 0, 0.5], ["Si", "6g", 0.1477, 0.6649, 0.4125], ["O", "3f", 0.5289, 0, 0.5], ["O", "6g", 0.0713, 0.1491, 0.7657], ["O", "6g", 0.1114, 0.7863, 0.33], ["O", "6g", 0.186, 0.6018, 0.1308], ["O", "6g", 0.2586, 0.7406, 0.6759]], "relaxed_in": "r²SCAN", "starting_structure": "a measured one from the Crystallography Open Database", "slab": {"atoms": 210, "thickness_A": 17.5, "surface_cell": {"a": 12.13, "b": 12.13, "gamma": 107.1}}}, "ground_state": {"method": "r²SCAN", "program": "dft", "energy_above_hull_meV_per_atom": 30, "magnetic_order": "none"}, "notes_on_the_results": {"notes": ["As cut, the slab has an electric field inside, from a polar cut or from charge that passes between its sides, and it wasn't relaxed. Another termination of this face needn't have one. Such a field tilts a slab's levels, and makes its energy depend on its thickness. So its figures are unreliable, and none is given as a value.", "The remaining notes are on the crystal's structure and ground state.", "The crystal's relaxation began in space group P3 with 42 atoms in the primitive cell, and ended within 0.03 Å of the higher symmetry of space group P321.", "Another structure of this formula, one from the Materials Project in space group P-6c2, lies 21 meV per atom below the crystal."], "on_the_method": {"known_error": "None applies, since it gives no value."}}, "run_times": {"this_property": ["The learned potential PET-OMat, first guess at the structure, which DFT may not use (42 atoms): 13 s on 4 vCPUs (Intel Xeon).", "The learned potential PET-OMat, screening and relaxations of candidate slabs, 7 runs: from 9 s (at most 128 atoms) to 9.7 min (at most 200 atoms, 5 faces) on 16 vCPUs, summing to 37 min.", "r²SCAN single point, 24 runs: from 23 s (84 atoms, 6 k-points, cell with vacuum) to 19 min (252 atoms, 20 k-points, cell with vacuum) on 16 vCPUs (AMD EPYC), summing to 2.1 h.", "r²SCAN single point, 5 runs (42 atoms): from 30 s (24 k-points) to 52 s (50 k-points) on 4 vCPUs (AMD EPYC), summing to 3.1 min.", "r²SCAN relaxation in a fixed cell, 5 runs (cell with vacuum): from 46 s (84 atoms, 8 k-points, 7 steps) to 14 min (210 atoms, 12 k-points, 11 steps) on 16 vCPUs (AMD EPYC), summing to 24 min.", "r²SCAN single point with band energies, 2 runs (cell with vacuum): 3.4 min (126 atoms, 10 k-points, bands at 26 k-points) and 17 min (210 atoms, 25 k-points, bands at 14 k-points) on 16 vCPUs (AMD EPYC).", "r²SCAN single point with band energies (42 atoms, 20 k-points, bands at 1 k-point): 20 s on 4 vCPUs (AMD EPYC).", "HSE06 single point with band energies (42 atoms, 20 k-points, bands at 1 k-point): 47 s on 16 vCPUs (AMD EPYC).", "HSE06 single point (84 atoms, 6 k-points, cell with vacuum): 22 min on 16 vCPUs (AMD EPYC).", "HSE06 single point (126 atoms, 4 k-points, cell with vacuum): 97 min on 32 vCPUs (AMD EPYC).", "Together these used 113 vCPU-hours.", "These runs were for 8 cuts of its faces together."]}}